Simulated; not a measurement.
{"formula": "NaInTe2", "space_group": "I4/mcm", "property": "dielectric response", "method": {"name": "r²SCAN perturbation theory for the field, and r²SCAN+rVV10 finite displacements for the vibrations, at 0 K", "program": "dft", "known_error": "In our tests against measurements, in r²SCAN, electronic permittivities of main-group and closed-shell compounds were typically 4% too high (65 crystals), and static ones under 20 were 4% off (85, mostly measured at room temperature)."}, "notes": ["In our tests on crystals that have gaps under 1.5 eV and no Pb or Bi, the electronic permittivity was up to 40% off.", "The indices and the reflectance, at normal incidence, hold well below the gap and above the vibrations, and the polarisability is by Clausius and Mossotti's relation. A single permittivity is a mean over directions, and the single index and the reflectance follow from the mean electronic permittivity. The principal indices are listed lowest first, and the birefringence is their spread.", "Tensors have x along a and y in the plane of a and b, and a Born tensor is that of the atom at its site's listed position, with a row for each direction of the field.", "The listed frequencies are harmonic, at Γ and transverse, with each degenerate set given once. Stability away from Γ wasn't calculated.", "The values leave out spin–orbit coupling.", "The remaining notes are on the crystal's structure and ground state.", "Without spin–orbit coupling, a narrow gap in r²SCAN+rVV10 of a compound of Sb, Te, Hg or Tl can be too wide as well as too narrow."], "caution": "Some of these results are doubtful; see the notes after them.", "structure": {"cell": {"a": 8.279, "c": 7.198}, "sites": [["Na", "4a", 0, 0, 0.25], ["In", "4b", 0, 0.5, 0.25], ["Te", "8h", 0.1855, 0.6855, 0]], "relaxed_in": "r²SCAN+rVV10", "starting_structure": "a measured one from the Crystallography Open Database"}, "values": {"static_permittivity": 18.9, "electronic_permittivity": 8.19, "ionic_permittivity": 10.8, "refractive_index": 2.86, "principal_refractive_indices": [2.689, 2.689, 3.177], "birefringence": 0.488, "reflectance_below_the_gap": 0.232, "electronic_polarisability_Å3_per_formula_unit": 20.8, "static_permittivity_tensor": [[15.9, 0, 0], [0, 15.9, 0], [0, 0, 25.0]], "electronic_permittivity_tensor": [[7.23, 0, 0], [0, 7.23, 0], [0, 0, 10.1]], "born_charges_e": [{"site": "Na", "mean": 1.44, "tensor": [[1.56, 0, 0], [0, 1.56, 0], [0, 0, 1.21]]}, {"site": "In", "mean": 2.94, "tensor": [[2.49, 0, 0], [0, 2.49, 0], [0, 0, 3.84]]}, {"site": "Te", "mean": -2.19, "tensor": [[-2.03, -0.29, 0], [-0.29, -2.03, 0], [0, 0, -2.52]]}], "infrared_active_frequencies_cm-1": [48, 66, 90, 146, 165], "permittivity_that_each_adds": [3.53, 0.33, 4.72, 1.44, 0.73], "other_optical_frequencies_cm-1": [51, 59, 65, 68, 91, 105, 127, 132, 142, 194], "highest_polar_longitudinal_frequency_cm-1": 183}, "ground_state": {"method": "r²SCAN+rVV10", "program": "dft", "energy_above_hull_meV_per_atom": 0, "magnetic_order": "none"}, "notes_on_the_results": {"notes": ["The least direct gap is only 1.11 eV in r²SCAN+rVV10, whose gaps are usually too narrow, so the electronic permittivity and the figures that grow with it may be too large. In our tests r²SCAN's ε∞ was 7% above measurement in GaAs, but 29% in Cu₂O, whose band edge has d states.", "Of the 10.8 that the ions add to the mean permittivity, 4.72 comes from the vibration at 90 cm⁻¹ (kinetic energy 65% Na and 31% Te), 3.53 from that at 48 cm⁻¹ (94% Na) and 1.44 from that at 146 cm⁻¹ (69% In and 31% Te). The polar vibrations' mean frequency, weighted by what each adds and taken over inverse squares, is 69 cm⁻¹.", "The lowest optical vibration's kinetic energy is 94% Na, and the highest one's 58% In and 42% Te.", "The structure's symmetry forbids piezoelectricity.", "The remaining notes are on the crystal's structure and ground state.", "Only estimates put some other structures of this formula higher, so one may still be lower. They rest partly on a stored DFT result in the DFT code's r²SCAN, shifted by a fit to the scale of the DFT code's r²SCAN+rVV10, and partly on a structure that a learned potential relaxed, and DFT didn't."]}, "run_times": {"this_property": ["r²SCAN+rVV10 finite-difference Γ-point phonons with their ground state (8 atoms, 5×5×5 k-mesh): 24 s on 16 vCPUs (AMD EPYC).", "r²SCAN DFPT permittivity and Born charges with their ground state (8 atoms, 5×5×5 k-mesh, further k-points of its own for the field's response): 35 s on 16 vCPUs (AMD EPYC).", "Together these used 16 vCPU-minutes."]}}